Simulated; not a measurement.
{"material": "Pm-3m NiAl(110) on C2/m Sr₂Ru₃O₁₀(100)", "family": "joints between two conductors", "design": {"substrate": "Sr2Ru3O10", "film": "NiAl", "fit": 1}, "method": "One abrupt interface between two stoichiometric slabs in vacuum, at 0 K, with the film strained to the substrate. Each crystal was relaxed beforehand in r²SCAN+rVV10 in VASP. The learned potential PET-MAD ranked its faces and endings, and with D3 chose the arrangement, and but for a ferromagnet set the film's thinning and inner displacements and each slab's far face, which DFT holds as they are. r²SCAN+rVV10 in our DFT code (PAW, 480 eV, dipole correction) relaxed up to 6 Å on each side of the interface, and the same atoms of each slab alone, for up to three pairs of endings. The values are those of the pair with the highest work of separation less what its two cuts cost in the potential.", "check_against_measurements": {"summary": "The works were compared with published values for 30 pairs. The 6 pairs of solid elements, whose values rest on estimated surface energies, were 0.27 J/m² off (root mean square), but the 24 of a metal on a carbide, nitride or boride, mostly measured as liquid drops and then raised by 28% (the median by which the solid metals' calculated surface energies exceed their liquids' measured surface tensions), were 1.3 J/m² too high on average, and their differences hardly beat predicting none (1.15 against 1.26 J/m²). The work functions of 41 faces, nearly all of elements, were 0.31 eV off, and 0.11 eV too low on average. Works between other compounds, and the distance, are unchecked. About a fifth of the library was added after this comparison: most of its magnets, ordered alloys and semimetals, every crystal of over 24 atoms, and those with Pr, Nd or a noble gas.", "properties": {"work of separation": {"bar": "missed, with an error in a change of 1.18 J/m², against a bar of 0.45 and 1.44 for predicting no change", "least_change_taken_as_resolved": "1.45 J/m²"}, "contact potential": {"bar": "missed, with an error in a change of 0.41 eV, against a bar of 0.30 and 0.82 for predicting no change", "least_change_taken_as_resolved": "0.45 eV"}}}, "warnings": ["Nothing tests whether the two crystals would react, or whether this interface could be grown. Other faces, endings or oxygen contents can give very different values."], "caution": "Some of these results are doubtful; see the notes after them.", "substrate": {"formula": "Sr2Ru3O10", "space_group": "C2/m", "lattice_lengths_A": [11.014, 5.528, 6.541], "face": "(100)", "cells_in_the_ending": 1, "outer_planes_before_relaxing": "SrO, O₂ at 0.5 Å, Ru₃O₄ at 1.9 Å", "bare_work_function_eV": 4.15}, "film": {"formula": "NiAl", "space_group": "Pm-3m", "lattice_lengths_A": [2.857, 2.857, 2.857], "face": "(110)", "cells_in_the_ending": 1, "outer_planes_before_relaxing": "NiAl, NiAl at 2.0 Å", "bare_work_function_eV": 4.85}, "fit": "10 cells of NiAl(110) on 3 of Sr₂Ru₃O₁₀(100), with [001] along [010], in 108.5 Å² and 255 atoms; the film is strained by −2.9% and −3.3% in the plane and +1.9% along its normal", "values": {"work_of_separation_J_per_m2": 2.1, "shortest_distance_across_A": 1.71, "contact_potential_eV": 0.7}, "standard_errors": {}, "definitions": {"work_of_separation_J_per_m2": "The energy to part the interface into two relaxed slabs, with the film still strained.", "shortest_distance_across_A": "The shortest distance between an atom of the substrate and one of the film.", "contact_potential_eV": "The film's work function less the substrate's, on the bare faces that join."}, "search": ["the learned potential PET-MAD, with D3's dispersion, relaxed 32 placings, and has a work of separation of 2.22 J/m² for this one", "Sr₂Ru₃O₁₀ ends, before relaxing and in one cell of its face, in SrO, O₂ at 0.5 Å, Ru₃O₄ at 1.9 Å", "NiAl ends, before relaxing and in one cell of its face, in NiAl, NiAl at 2.0 Å"], "other_endings": [], "bonding": "shortest distance across 1.71 Å (Al–O, the film's atom first); contacts within 1.17 times their covalent radii and 0.7 Å of both atoms' shortest: Al–O 10.1 per nm² at 1.71–1.99 Å, Ni–O 4.6 per nm² at 1.95–2.09 Å, Al–Sr 1.8 per nm² at 2.98–3.20 Å", "structure": {"cell_A": [[5.528, 0.0, 0.0], [0.0, 19.624, 0.0], [0.0, 0.0, 40.32]], "symbols": "Sr O O O O O Ru Ru Ru O O O O O Sr Sr O O O O O Ru Ru Ru O O O O O Sr Sr O O O O O Ru Ru Ru O O O O O Sr Sr O O O O O Ru Ru Ru O O O O O Sr Sr O O O O O Ru Ru Ru O O O O O Sr Sr O O O O O Ru Ru Ru O O O O O Sr Sr O O O O O Ru Ru Ru O O O O O Sr Sr O O O O O Ru Ru Ru O O O O O Sr Sr O O O O O Ru Ru Ru O O O O O Sr Ni Al Ni Al Ni Al Ni Al Ni Al Ni Al Ni Al Ni Al Ni Al Ni Al Ni Al Ni Al Ni Al Ni Al Ni Al Ni Al Ni Al Ni Al Ni Al Ni Al Ni Al Ni Al Ni Al Ni Al Ni Al Ni Al Ni Al Ni Al Ni Al Ni Al Ni Al Ni Al Ni Al Ni Al Ni Al Ni Al Ni Al Ni Al Ni Al Ni Al Ni Al Ni Al Ni Al Ni Al Ni Al Ni Al Ni Al Ni Al Ni Al Ni Al Ni Al Ni Al Ni Al Ni Al Ni Al Ni Al Ni Al Ni Al Ni Al Ni Al", "substrate_atoms": 135, "positions_from_the_learned_potential_A": [[2.77, 2.15, 6.73], [0.01, 2.2, 6.6], [0.01, 6.14, 6.85], [2.77, 6.13, 7.04], [4.17, 3.98, 8.07], [1.38, 3.98, 8.07], [0.01, 2.69, 8.32], [1.26, 5.96, 8.28], [4.29, 5.96, 8.28], [1.42, 1.33, 8.6], [4.12, 1.33, 8.6], [2.77, 5.72, 9.43], [0.01, 5.77, 9.76], [0.01, 2.8, 10.13], [2.77, 3.21, 10.17], [0.0, 0.8, 11.77], [2.76, 1.26, 11.78], [2.76, 4.65, 12.16], [0.0, 4.7, 12.43], [1.39, 2.65, 13.54], [4.14, 2.65, 13.54], [2.76, 1.33, 13.63], [4.03, 4.6, 13.63], [1.5, 4.6, 13.63], [4.14, 0.0, 13.72], [1.39, 0.0, 13.72], [0.0, 4.49, 14.83], [2.76, 4.54, 15.1], [2.76, 1.4, 15.48], [0.0, 1.85, 15.49], [2.71, 5.91, 17.02], [5.44, 6.32, 16.88], [5.41, 3.33, 17.65], [2.62, 3.46, 17.99], [4.07, 1.33, 19.01], [1.27, 1.37, 19.12], [5.5, 0.06, 18.66], [1.1, 3.29, 19.16], [4.14, 3.27, 19.11], [1.21, 5.27, 19.36], [4.08, 5.27, 19.24], [2.04, 2.24, 22.11], [5.33, 3.05, 20.69], [0.13, 0.29, 22.08], [2.71, 0.05, 20.65], [2.77, 8.69, 6.73], [0.01, 8.74, 6.6], [0.01, 12.68, 6.85], [2.77, 12.67, 7.04], [4.17, 10.52, 8.07], [1.38, 10.52, 8.07], [0.01, 9.23, 8.32], [1.26, 12.5, 8.28], [4.29, 12.5, 8.28], [1.42, 7.87, 8.6], [4.12, 7.87, 8.6], [2.77, 12.26, 9.43], [0.01, 12.31, 9.76], [0.01, 9.34, 10.13], [2.77, 9.75, 10.17], [0.0, 7.34, 11.77], [2.76, 7.8, 11.78], [2.76, 11.19, 12.16], [0.0, 11.24, 12.43], [1.39, 9.19, 13.54], [4.14, 9.19, 13.54], [2.76, 7.87, 13.63], [4.03, 11.14, 13.63], [1.5, 11.14, 13.63], [4.14, 6.54, 13.72], [1.39, 6.54, 13.72], [0.0, 11.03, 14.83], [2.76, 11.08, 15.1], [2.76, 7.94, 15.48], [0.0, 8.39, 15.49], [2.87, 12.43, 17.07], [5.51, 13.32, 17.33], [0.04, 9.86, 17.59], [2.85, 9.91, 17.87], [4.21, 7.84, 19.01], [1.36, 7.81, 18.81], [5.47, 6.49, 18.62], [1.32, 9.78, 19.04], [4.35, 9.8, 19.09], [1.43, 11.77, 19.1], [4.25, 11.77, 19.18], [2.84, 9.61, 20.53], [0.11, 9.64, 20.61], [0.29, 7.3, 22.22], [2.66, 6.87, 20.55], [2.77, 15.23, 6.73], [0.01, 15.28, 6.6], [0.01, 19.22, 6.85], [2.77, 19.21, 7.04], [4.17, 17.06, 8.07], [1.38, 17.06, 8.07], [0.01, 15.77, 8.32], [1.26, 19.04, 8.28], [4.29, 19.04, 8.28], [1.42, 14.41, 8.6], [4.12, 14.41, 8.6], [2.77, 18.8, 9.43], [0.01, 18.85, 9.76], [0.01, 15.88, 10.13], [2.77, 16.29, 10.17], [0.0, 13.88, 11.77], [2.76, 14.34, 11.78], [2.76, 17.73, 12.16], [0.0, 17.78, 12.43], [1.39, 15.73, 13.54], [4.14, 15.73, 13.54], [2.76, 14.41, 13.63], [4.03, 17.68, 13.63], [1.5, 17.68, 13.63], [4.14, 13.08, 13.72], [1.39, 13.08, 13.72], [0.0, 17.58, 14.83], [2.76, 17.63, 15.1], [2.76, 14.48, 15.48], [0.0, 14.93, 15.49], [2.76, 18.9, 17.05], [5.51, 19.49, 16.91], [0.06, 16.36, 17.95], [2.84, 16.51, 18.23], [4.27, 14.54, 19.52], [1.42, 14.54, 19.43], [0.07, 13.18, 19.15], [1.32, 16.46, 19.42], [4.36, 16.45, 19.45], [1.35, 18.44, 19.17], [4.23, 18.43, 19.27], [2.84, 16.73, 20.87], [0.09, 16.63, 20.99], [0.16, 12.98, 21.17], [2.81, 12.97, 20.68], [1.61, 17.18, 33.54], [2.99, 19.14, 33.72], [1.61, 19.14, 31.54], [2.99, 17.18, 31.58], [1.61, 17.18, 29.53], [2.99, 19.14, 29.52], [1.61, 19.12, 27.43], [2.99, 17.18, 27.35], [1.58, 17.14, 25.12], [2.96, 19.11, 25.27], [1.4, 19.0, 23.35], [2.93, 16.96, 22.68], [1.61, 13.25, 33.54], [2.99, 15.22, 33.72], [1.61, 15.21, 31.54], [2.99, 13.25, 31.58], [1.61, 13.25, 29.53], [2.99, 15.21, 29.52], [1.6, 15.23, 27.47], [2.99, 13.26, 27.5], [1.56, 13.2, 25.52], [2.97, 15.19, 25.43], [1.6, 14.99, 23.51], [2.97, 13.0, 23.61], [1.61, 9.33, 33.54], [2.99, 11.29, 33.72], [1.61, 11.29, 31.54], [2.99, 9.33, 31.58], [1.61, 9.33, 29.53], [2.99, 11.29, 29.52], [1.6, 11.29, 27.52], [2.99, 9.32, 27.52], [1.6, 9.33, 25.54], [2.98, 11.23, 25.53], [1.57, 11.0, 23.58], [2.98, 9.6, 22.31], [1.61, 5.4, 33.54], [2.99, 7.37, 33.72], [1.61, 7.36, 31.54], [2.99, 5.4, 31.58], [1.61, 5.4, 29.53], [2.99, 7.36, 29.52], [1.61, 7.35, 27.5], [2.99, 5.4, 27.48], [1.58, 5.45, 25.41], [3.0, 7.41, 25.51], [1.78, 7.74, 23.52], [3.06, 5.58, 23.48], [1.61, 1.48, 33.54], [2.99, 3.44, 33.72], [1.61, 3.44, 31.54], [2.99, 1.48, 31.58], [1.61, 1.48, 29.53], [2.99, 3.44, 29.52], [1.62, 3.43, 27.48], [3.0, 1.47, 27.45], [1.62, 1.48, 25.45], [3.01, 3.48, 25.44], [1.64, 3.71, 23.46], [3.04, 1.58, 23.43], [4.37, 17.18, 33.54], [0.23, 19.14, 33.72], [4.37, 19.14, 31.54], [0.23, 17.18, 31.58], [4.37, 17.18, 29.53], [0.23, 19.14, 29.52], [4.36, 19.13, 27.43], [0.22, 17.18, 27.36], [4.36, 17.15, 25.07], [0.2, 19.13, 25.39], [4.4, 19.07, 23.32], [0.17, 16.88, 22.77], [4.37, 13.25, 33.54], [0.23, 15.22, 33.72], [4.37, 15.21, 31.54], [0.23, 13.25, 31.58], [4.37, 13.25, 29.53], [0.23, 15.21, 29.52], [4.37, 15.23, 27.48], [0.22, 13.26, 27.52], [4.4, 13.19, 25.51], [0.2, 15.19, 25.41], [4.31, 14.99, 23.5], [0.18, 12.98, 22.88], [4.37, 9.33, 33.54], [0.23, 11.29, 33.72], [4.37, 11.29, 31.54], [0.23, 9.33, 31.58], [4.37, 9.33, 29.53], [0.23, 11.29, 29.52], [4.37, 11.29, 27.52], [0.23, 9.32, 27.52], [4.38, 9.32, 25.54], [0.22, 11.26, 25.5], [4.37, 11.0, 23.58], [0.21, 9.28, 22.33], [4.37, 5.4, 33.54], [0.23, 7.37, 33.72], [4.37, 7.36, 31.54], [0.23, 5.4, 31.58], [4.37, 5.4, 29.53], [0.23, 7.36, 29.52], [4.38, 7.35, 27.5], [0.24, 5.4, 27.5], [4.43, 5.47, 25.47], [0.24, 7.42, 25.45], [4.24, 7.72, 23.49], [0.26, 5.7, 23.18], [4.37, 1.48, 33.54], [0.23, 3.44, 33.72], [4.37, 3.44, 31.54], [0.23, 1.48, 31.58], [4.37, 1.48, 29.53], [0.23, 3.44, 29.52], [4.38, 3.44, 27.48], [0.23, 1.46, 27.48], [4.39, 1.5, 25.41], [0.27, 3.44, 25.43], [4.49, 3.61, 23.54], [0.25, 2.06, 22.1]], "relaxed_positions_A": [[2.77, 2.15, 6.73], [0.01, 2.2, 6.6], [0.01, 6.14, 6.85], [2.77, 6.13, 7.04], [4.17, 3.98, 8.07], [1.38, 3.98, 8.07], [0.01, 2.69, 8.32], [1.26, 5.96, 8.28], [4.29, 5.96, 8.28], [1.42, 1.33, 8.6], [4.12, 1.33, 8.6], [2.77, 5.72, 9.43], [0.01, 5.77, 9.76], [0.01, 2.8, 10.13], [2.77, 3.21, 10.17], [0.0, 0.8, 11.77], [2.76, 1.26, 11.78], [2.76, 4.65, 12.16], [0.0, 4.7, 12.43], [1.39, 2.65, 13.54], [4.14, 2.65, 13.54], [2.76, 1.33, 13.63], [4.03, 4.6, 13.63], [1.5, 4.6, 13.63], [4.14, 0.0, 13.72], [1.39, 0.0, 13.72], [0.0, 4.49, 14.83], [2.76, 4.54, 15.1], [2.76, 1.4, 15.48], [0.0, 1.85, 15.49], [2.68, 5.93, 17.02], [5.42, 6.31, 16.89], [5.34, 3.34, 17.58], [2.5, 3.42, 17.88], [4.0, 1.27, 18.84], [1.18, 1.36, 19.3], [5.52, 0.05, 18.66], [1.02, 3.29, 19.1], [4.05, 3.23, 19.01], [1.1, 5.23, 19.48], [3.97, 5.25, 19.16], [1.95, 2.2, 22.14], [5.19, 3.06, 20.66], [0.03, 0.27, 22.03], [2.76, 0.07, 20.63], [2.77, 8.69, 6.73], [0.01, 8.74, 6.6], [0.01, 12.68, 6.85], [2.77, 12.67, 7.04], [4.17, 10.52, 8.07], [1.38, 10.52, 8.07], [0.01, 9.23, 8.32], [1.26, 12.5, 8.28], [4.29, 12.5, 8.28], [1.42, 7.87, 8.6], [4.12, 7.87, 8.6], [2.77, 12.26, 9.43], [0.01, 12.31, 9.76], [0.01, 9.34, 10.13], [2.77, 9.75, 10.17], [0.0, 7.34, 11.77], [2.76, 7.8, 11.78], [2.76, 11.19, 12.16], [0.0, 11.24, 12.43], [1.39, 9.19, 13.54], [4.14, 9.19, 13.54], [2.76, 7.87, 13.63], [4.03, 11.14, 13.63], [1.5, 11.14, 13.63], [4.14, 6.54, 13.72], [1.39, 6.54, 13.72], [0.0, 11.03, 14.83], [2.76, 11.08, 15.1], [2.76, 7.94, 15.48], [0.0, 8.39, 15.49], [2.88, 12.43, 17.09], [5.56, 13.2, 17.25], [0.08, 9.83, 17.56], [2.89, 9.87, 17.88], [4.26, 7.8, 19.14], [1.37, 7.76, 18.82], [5.44, 6.46, 18.65], [1.33, 9.75, 19.02], [4.4, 9.8, 19.09], [1.47, 11.76, 19.07], [4.27, 11.77, 19.14], [2.86, 9.62, 20.5], [0.14, 9.68, 20.59], [0.28, 7.34, 22.26], [2.64, 6.78, 20.56], [2.77, 15.23, 6.73], [0.01, 15.28, 6.6], [0.01, 19.22, 6.85], [2.77, 19.21, 7.04], [4.17, 17.06, 8.07], [1.38, 17.06, 8.07], [0.01, 15.77, 8.32], [1.26, 19.04, 8.28], [4.29, 19.04, 8.28], [1.42, 14.41, 8.6], [4.12, 14.41, 8.6], [2.77, 18.8, 9.43], [0.01, 18.85, 9.76], [0.01, 15.88, 10.13], [2.77, 16.29, 10.17], [0.0, 13.88, 11.77], [2.76, 14.34, 11.78], [2.76, 17.73, 12.16], [0.0, 17.78, 12.43], [1.39, 15.73, 13.54], [4.14, 15.73, 13.54], [2.76, 14.41, 13.63], [4.03, 17.68, 13.63], [1.5, 17.68, 13.63], [4.14, 13.08, 13.72], [1.39, 13.08, 13.72], [0.0, 17.58, 14.83], [2.76, 17.63, 15.1], [2.76, 14.48, 15.48], [0.0, 14.93, 15.49], [2.8, 18.92, 17.08], [5.67, 19.5, 16.92], [0.1, 16.35, 17.88], [2.9, 16.5, 18.15], [4.29, 14.5, 19.38], [1.45, 14.5, 19.3], [0.1, 13.16, 19.06], [1.35, 16.45, 19.35], [4.41, 16.42, 19.38], [1.39, 18.42, 19.16], [4.28, 18.43, 19.27], [2.88, 16.68, 20.8], [0.13, 16.58, 20.91], [0.18, 12.99, 21.1], [2.84, 13.01, 20.62], [1.6, 17.19, 33.59], [2.98, 19.15, 33.77], [1.6, 19.15, 31.59], [2.98, 17.19, 31.64], [1.6, 17.19, 29.58], [2.98, 19.15, 29.58], [1.6, 19.14, 27.48], [2.98, 17.2, 27.38], [1.58, 17.15, 25.14], [2.95, 19.12, 25.29], [1.36, 18.94, 23.34], [2.92, 16.87, 22.6], [1.6, 13.26, 33.59], [2.98, 15.23, 33.77], [1.6, 15.22, 31.59], [2.98, 13.26, 31.64], [1.6, 13.26, 29.58], [2.98, 15.23, 29.58], [1.59, 15.25, 27.52], [2.98, 13.27, 27.53], [1.55, 13.22, 25.53], [2.96, 15.2, 25.49], [1.59, 14.99, 23.55], [2.96, 13.01, 23.6], [1.6, 9.34, 33.59], [2.98, 11.3, 33.77], [1.6, 11.3, 31.59], [2.98, 9.34, 31.64], [1.6, 9.34, 29.58], [2.98, 11.3, 29.58], [1.6, 11.3, 27.55], [2.98, 9.33, 27.56], [1.6, 9.34, 25.58], [2.98, 11.26, 25.54], [1.56, 11.03, 23.58], [2.97, 9.63, 22.27], [1.6, 5.42, 33.59], [2.98, 7.38, 33.77], [1.6, 7.38, 31.59], [2.98, 5.41, 31.64], [1.6, 5.41, 29.58], [2.98, 7.38, 29.58], [1.6, 7.37, 27.52], [2.98, 5.41, 27.51], [1.56, 5.45, 25.41], [3.0, 7.4, 25.53], [1.78, 7.77, 23.52], [3.05, 5.59, 23.51], [1.6, 1.49, 33.59], [2.98, 3.45, 33.77], [1.6, 3.45, 31.59], [2.98, 1.49, 31.64], [1.6, 1.49, 29.58], [2.98, 3.45, 29.58], [1.61, 3.43, 27.53], [2.99, 1.47, 27.49], [1.61, 1.48, 25.48], [2.99, 3.49, 25.47], [1.62, 3.71, 23.46], [3.0, 1.57, 23.44], [4.36, 17.19, 33.59], [0.22, 19.15, 33.77], [4.36, 19.15, 31.59], [0.22, 17.19, 31.64], [4.36, 17.19, 29.58], [0.22, 19.15, 29.58], [4.35, 19.14, 27.47], [0.21, 17.2, 27.4], [4.34, 17.16, 25.08], [0.19, 19.14, 25.41], [4.38, 19.0, 23.31], [0.17, 16.8, 22.71], [4.36, 13.26, 33.59], [0.22, 15.23, 33.77], [4.36, 15.22, 31.59], [0.22, 13.26, 31.64], [4.36, 13.26, 29.58], [0.22, 15.23, 29.58], [4.36, 15.25, 27.53], [0.21, 13.28, 27.55], [4.39, 13.21, 25.52], [0.19, 15.21, 25.46], [4.3, 15.0, 23.54], [0.17, 13.01, 22.82], [4.36, 9.34, 33.59], [0.22, 11.3, 33.77], [4.36, 11.3, 31.59], [0.22, 9.34, 31.64], [4.36, 9.34, 29.58], [0.22, 11.3, 29.58], [4.36, 11.3, 27.55], [0.22, 9.33, 27.56], [4.37, 9.33, 25.56], [0.21, 11.27, 25.53], [4.38, 11.03, 23.59], [0.21, 9.33, 22.32], [4.36, 5.42, 33.59], [0.22, 7.38, 33.77], [4.36, 7.38, 31.59], [0.22, 5.41, 31.64], [4.36, 5.41, 29.58], [0.22, 7.38, 29.58], [4.37, 7.36, 27.53], [0.23, 5.4, 27.53], [4.43, 5.46, 25.49], [0.22, 7.43, 25.48], [4.22, 7.75, 23.48], [0.24, 5.71, 23.22], [4.36, 1.49, 33.59], [0.22, 3.45, 33.77], [4.36, 3.45, 31.59], [0.22, 1.49, 31.64], [4.36, 1.49, 29.58], [0.22, 3.45, 29.58], [4.37, 3.44, 27.52], [0.21, 1.47, 27.51], [4.37, 1.51, 25.42], [0.25, 3.44, 25.47], [4.47, 3.6, 23.56], [0.16, 2.04, 22.03]], "largest_force_eV_per_A": 0.071}, "notes_on_the_results": {"known_limit": "The crystals have begun to react or mix, which the values include, where atoms have lost at least half of their shortest bonds to their own crystal and are bonded to the other: 3 O of Sr₂Ru₃O₁₀ (from Ru to Al) and 1 Al of NiAl (from Ni to O).", "warnings": ["The interface has rearranged, moving an atom of O in Sr₂Ru₃O₁₀ by 2.3 Å and an atom of Al in NiAl by 1.5 Å. The work includes that, and another search could end elsewhere."]}, "run_times": ["structure search with the learned potential PET-MAD and D3 (255 atoms): 557 s on 16 vCPUs (AMD EPYC).", "r²SCAN+rVV10 relaxation of a slab in our DFT code, 4 runs (120 to 255 atoms): 156 to 4,472 s each on 16 vCPUs (AMD EPYC, Intel Xeon).", "r²SCAN+rVV10 single point of a slab in our DFT code (255 atoms): 299 s on 60 vCPUs (AMD EPYC).", "r²SCAN+rVV10 single point of a slab in our DFT code, 2 runs (120 to 135 atoms): 56 to 144 s each on 16 vCPUs (AMD EPYC)."]}